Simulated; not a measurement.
{"formula": "Ho3Pt2Ga9", "space_group": "Immm", "property": "pair of antisites", "of": {"defect": "Ga and Pt on each other's sites", "charge": 0}, "method": {"name": "r²SCAN supercell, relaxed in a fixed cell", "program": "our DFT code", "known_error": "It wasn't checked against measurement; in our tests larger cells changed it by up to 0.52 eV, and may change it by more where the two atoms aren't neighbours or leave their sites."}, "notes": ["Two nearby atoms of unlike elements, from among Ga, Ho and Pt, were exchanged in a supercell of 56 atoms that repeats every 10.0 Å, and all atoms were relaxed in the fixed cell.", "An element's sites are numbered in the order in which the structure lists them.", "The values leave out spin–orbit coupling.", "The remaining notes are on the crystal's structure and ground state.", "Ho is calculated as trivalent, with its 4f electrons held in the core, so their moment and levels are left out. Its PAW file is pslibrary's, regenerated with an added f projector that was set by agreement with VASP.", "The ground state's values with spin–orbit coupling are our DFT code's without it, plus the changes that VASP finds in r²SCAN, since our DFT code can't add it with our PAW files that hold 4f electrons in the core."], "values": {"energy_to_exchange_two_nearby_atoms_eV": 0.01}, "structure": {"cell": {"a": 4.165, "b": 9.944, "c": 12.193}, "sites": [["Ho", "2a", 0, 0, 0], ["Ho", "4i", 0, 0, 0.3233], ["Pt", "4h", 0, 0.2266, 0.5], ["Ga", "2d", 0.5, 0, 0.5], ["Ga", "8l", 0, 0.2799, 0.13], ["Ga", "8l", 0, 0.3754, 0.3317]], "relaxed_in": "r²SCAN", "starting_structure": "a calculated one from the Materials Project"}, "ground_state": {"method": "r²SCAN", "program": "our DFT code", "energy_above_hull_meV_per_atom": 15, "magnetic_order_without_4f_moments": "none"}, "notes_on_the_results": {"notes": ["The cheapest pair is Ga3–Pt (2.53 Å), whose exchange takes 0.01 eV.", "The mean distance to the atoms that were nearest to each site goes from 2.58 to 2.52 Å with Pt on Ga3's site (5 Ga) and from 2.59 to 2.70 Å with Ga on Pt's site (5 Ga and 1 Pt, which end at 2.48 to 2.85 Å).", "The swap is set against the supercell relaxed without it, which lies 0.12 eV under the undistorted crystal. One Ho lies 6.7 Å away, about as far as the supercell reaches, yet its bond to one Ga, which is 4.2 Å from the defect, goes from 3.18 to 3.05 Å. So the distortion may be that of the defect and its copies together, and a lone one's may differ. A learned potential (PET-OMat) gave DFT its first guesses, and found no other low minimum by pushing the atoms around this pair, leaving aside any in which it goes back. Also relaxed: Ga2–Pt (2.62 Å), 0.69 eV higher; Ga1–Pt (3.07 Å), 0.97 eV higher; Ho2–Pt (3.12 Å), 3.48 eV higher; Ho2–Pt (5.20 Å), 4.20 eV higher; another Ho2–Pt (5.20 Å), 4.68 eV higher. Part of that comparison is only on the relaxation's coarser k-points. Further pairs were relaxed only with that potential, which puts Ga1–Ho2 (3.00 Å), Ga3–Ho2 (3.07 Å), Ga2–Ho2 (3.07 Å) and 4 more higher, though it can misrank them."]}, "run_times": {"this_property": ["The learned potential PET-OMat, relaxations of a supercell with an antisite pair, 2 runs (56 atoms): 41 s (11 defect positions) and 67 s (2 defect positions) on 16 vCPUs.", "Our DFT code, r²SCAN relaxation in a fixed cell, 8 runs (56 atoms, 18 k-points): from 85 s (6 steps) to 2.4 min (13 steps) on 16 vCPUs, summing to 14 min.", "Our DFT code, r²SCAN single point, 17 runs: from 26 s (14 atoms, 576 k-points) to 8.0 min (56 atoms, 144 k-points) on 16 vCPUs, summing to 40 min.", "Our DFT code, r²SCAN single point (14 atoms, 72 k-points): 11 s on 4 vCPUs (AMD EPYC).", "Together these used 15 vCPU-hours.", "Its runs, timed or not, include those on the perfect crystal."]}}